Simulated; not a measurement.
{"step": "OOH* → O2* + H*", "face": "W(110)", "about": "Part of a network of reactions for the thermal atomic layer deposition of W on itself. The slab was cut from the crystal at rev-vdW-DF2's lattice (a = 3.172 Å), and is 6.7 Å thick, with its lowest 50% of atoms held. In rev-vdW-DF2's tests of this slab with Cl, CO and an adatom, a finer k-mesh than the energies' moved an energy of adsorption by up to 0.04 eV (2.1%), a wider cell (where the site was the same) by 0.010 eV (0.5%), and more held layers by 0.02 eV (0.8%), where the percentages are of those energies' mean size.", "method": "Plane-wave PAW DFT in our DFT code. rev-vdW-DF2 made the structures and vibrations, from starts that learned potentials proposed, and r²SCAN+rVV10, optB88-vdW and RPBE are single points on those structures. optB88-vdW is close kin to rev-vdW-DF2, so their agreement shows little, and RPBE has no dispersion, so it binds large fragments too weakly. A star marks what is adsorbed. Each fragment is alone in its cell on a clean face, where a film that grows is crowded and rough. Energies are electronic, with no zero-point energy unless they say so. The slab is W64, with its lowest 32 atoms held, in a cell of 1.14 nm² by 22.5 Å, with a dipole correction. Its k-mesh is 3×3 for structures and 3×3 for energies, which are extrapolated from a Gaussian smearing of 0.2 eV. Each energy had a search for lower electronic states. rev-vdW-DF2's also tested for a magnet, and the other methods have spin only where it found one. Wavenumbers are with the slab held still, so by the reduced mass the stretch of a bond to one of its atoms is too low, by up to about half where that atom is much the lighter. Reactants and products are each at their lowest found, and apart, from runs that aren't among those timed here. For a metal complex that any cycle doses, a whole silane, H2, O2, O3 and N2O, that is only among the forms in which it lands from the gas. Atoms count as bonded within 1.22 times the sum of their covalent radii plus 0.1 Å, and hollows of different stacking aren't told apart.", "search": "The learned potential PET-MAD began 36 scans and 80 guesses with the bonds half made, and refined the lowest. Another learned potential climbed from 32 copies of the lowest tops. DFT tried 3 of the lowest paths, and a lower one may exist. Moves between sites and conformers are taken to be faster than the step. One calculator jumped between all these structures, which is the likely cause of any warning on its trajectory's energy.", "known_errors": ["Against 15 barriers of small molecules on Ru, Rh, Ir and NiAl, derived from measurements (three are those of functionals that match molecular beams, one of them RPBE), the mean absolute error was 0.41 eV (46% of the mean size) in rev-vdW-DF2, 0.50 (55%) in r²SCAN+rVV10, 0.35 (39%) in optB88-vdW and 0.16 (18%) in RPBE. On average rev-vdW-DF2 put the 7 from the gas 0.56 eV (77%) too low, the 5 splittings on the surface 0.29 eV (31%) too low and the 3 recombinations 0.28 eV (22%) too high. In rev-vdW-DF2, 29 differences between them of over 0.2 eV (0.87 on average) were 58% off, and 86% had the right sign. So rev-vdW-DF2 missed our pass mark (0.2 eV and 25%, with differences under 50% off and 85% right in sign). RPBE met it. Trends between faces are barely tested. No measured case had a halogen, a precursor or a large ligand, or was on Mo or a silicide.", "A random 162 steps were searched again on PET-MAD alone, about three times as hard and from another seed. In rev-vdW-DF2 its top was over 0.1 eV lower (about 14% of a typical barrier) in 24, and that much higher in 11. Only 10 of the lower ones were converged saddles that lead to the products, and those were at most 0.5 eV lower.", "As a test of the program alone, VASP made r²SCAN+rVV10 single points on the same structures for 1099 steps of smaller fragments without spin. Its barriers differed from our DFT code's by a mean 0.004 eV (0.6% of their mean size), and by at most 0.03."], "outcome": "On the lowest proposed path DFT couldn't converge this step's saddle, so the barrier is only an estimate, which may be too high or too low. The top is no stationary point: DFT relaxed it with its reacting coordinates held where PET-MAD's path was highest, and with springs on any other bond within the adsorbate that was about to part. ", "reaction_energy_eV": {"rev-vdW-DF2": 0.21, "r²SCAN+rVV10": 0.21, "optB88-vdW": 0.25, "RPBE": 0.15, "range": "0.10 eV, 49% of their mean size (0.04 eV without RPBE)", "signs": "agree"}, "in_rev-vdW-DF2": {"apart": {"OOH*": "O to 1 W", "H*": "H to 3 W", "O2*": "O to 1 W"}, "at_the_top": {"bonds_to_the_slab_Å": {"O1–W(s)": [1.96], "O2–W(s)": [2.13], "H3–W(s)": [2.0]}, "own_bonds_Å": {"O1–O2": 1.5}, "bader_charge_e": -0.97, "bader_charges_e": {"O1": -0.56, "O2": -0.53, "H3": 0.11}, "work_function_eV": {"clean": 5.02, "with_it": 5.25}, "d_band_centre_of_the_bonded_atoms_when_clean_eV": 0.0, "largest_move_of_a_slab_atom_Å": 0.17, "wavenumbers_cm-1": "1459i 83i 80 177 198 452 532 709 1302", "structure_Å": "O1 0.00 0.00 1.99; O2 -1.48 -0.27 2.11; H3 -2.02 0.89 1.74; W(s) 0.64 -0.25 0.16; W(s) -2.17 -0.24 0.09"}}, "notes": ["In rev-vdW-DF2, r²SCAN+rVV10, optB88-vdW the top lies below the reactants or the products, so the barrier is only the rise to the higher of those."], "run_times": ["a search for a fragment's poses with the learned potential PET-MAD (67 atoms): 143 s on 16 vCPUs (AMD EPYC).", "a search for a step's saddles with the learned potential PET-MAD (67 atoms): 1,983 s on 16 vCPUs (AMD EPYC).", "rev-vdW-DF2 search for a saddle and its ends in our DFT code, with the learned potential PET-MAD choosing the steps (67 atoms): 4,066 s on 16 vCPUs (Intel Xeon).", "rev-vdW-DF2 relaxation of a slab in our DFT code (64 atoms): 78 s on 16 vCPUs (Intel Xeon).", "rev-vdW-DF2 single point on a slab in our DFT code, with a search for lower electronic states, 3 runs (64 to 67 atoms): 35 to 337 s each on 16 vCPUs (AMD EPYC).", "r²SCAN+rVV10 single point on a slab in our DFT code, with a search for lower electronic states, 2 runs (64 to 67 atoms): 116 to 196 s each on 16 vCPUs (AMD EPYC, Intel Xeon).", "optB88-vdW single point on a slab in our DFT code, with a search for lower electronic states, 2 runs (64 to 67 atoms): 75 to 106 s each on 16 vCPUs (AMD EPYC, Intel Xeon).", "RPBE single point on a slab in our DFT code, with a search for lower electronic states, 2 runs (64 to 67 atoms): 36 to 47 s each on 16 vCPUs (AMD EPYC).", "searches for saddles and their ends with a learned potential, and not DFT (67 atoms): 17 s on one shared H100.", "rev-vdW-DF2 force constants of an adsorbate by finite differences in our DFT code (67 atoms): 1,499 s on 16 vCPUs (Intel Xeon)."]}